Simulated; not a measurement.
{"material": "Pm-3m NbIr₃(110) on P6₃/mmc AuSn(0001)", "family": "joints between two conductors", "design": {"substrate": "AuSn", "film": "NbIr3", "fit": 1}, "method": "One abrupt interface between two stoichiometric slabs in vacuum, at 0 K, with the film strained to the substrate. Indices are on the axes of each space group's standard setting. Each crystal was relaxed beforehand in r²SCAN+rVV10 in VASP. The learned potential PET-MAD ranked its faces and endings, and with D3 chose the arrangement, and but for magnetic metals and some other magnets set the film's thinning and inner displacements and each slab's far face, which DFT holds as they are. r²SCAN+rVV10 in our DFT code (PAW, 480 eV, dipole correction) relaxed up to 6 Å on each side of the interface, and the same atoms of each slab alone, for up to three pairs of endings. The values are those of the pair with the highest work of separation less the cost of its two cuts, which is the potential's less what the bare slabs gain in DFT.", "check_against_measurements": {"summary": "The works were compared with published values for 30 pairs. The 6 pairs of solid elements, whose values rest on estimated surface energies, were 0.27 J/m² off (root mean square), but the 24 of a metal on a carbide, nitride or boride, mostly measured as liquid drops and then raised by 28% (the median by which the solid metals' calculated surface energies exceed their liquids' measured surface tensions), were 1.3 J/m² too high on average, and their differences hardly beat predicting none (1.15 against 1.26 J/m²). The work functions of 41 faces, nearly all of elements, were 0.31 eV off, and 0.11 eV too low on average. Works between other compounds, and the distance, are unchecked. About a fifth of the library was added after this comparison: most of its magnets, ordered alloys and semimetals, every crystal of over 24 atoms, and those with Pr, Nd or a noble gas.", "properties": {"work of separation": {"bar": "missed, with an error in a change of 1.18 J/m², against a bar of 0.45 and 1.44 for predicting no change", "least_change_taken_as_resolved": "1.45 J/m²"}, "contact potential": {"bar": "missed, with an error in a change of 0.41 eV, against a bar of 0.30 and 0.82 for predicting no change", "least_change_taken_as_resolved": "0.45 eV"}}}, "warnings": ["Nothing tests how far the two crystals would react in time, or whether this interface could be grown. Other faces, endings or oxygen contents can give very different values."], "substrate": {"formula": "AuSn", "space_group": "P6_3/mmc", "lattice_lengths_A": [4.334, 4.334, 5.586], "face": "(0001)", "cells_in_the_ending": 1, "outer_planes_before_relaxing": "Sn, Au at 1.4 Å, Sn at 2.8 Å", "on_the_relaxed_bare_face": "each element's outermost atom lies at a depth of 0.0 Å for Sn and 1.3 Å for Au", "bare_work_function_eV": 4.33}, "film": {"formula": "NbIr3", "space_group": "Pm-3m", "lattice_lengths_A": [3.888, 3.888, 3.888], "face": "(110)", "cells_in_the_ending": 1, "outer_planes_before_relaxing": "Ir₂, NbIr at 1.4 Å, Ir₂ at 2.7 Å", "on_the_relaxed_bare_face": "each element's outermost atom lies at a depth of 0.0 Å for Ir and 1.2 Å for Nb", "note": "The lattice lengths are the unstrained crystal's, and the bare levels the strained film's.", "bare_work_function_eV": 4.69}, "fit": "4 cells of NbIr₃(110) on 5 of AuSn(0001), with [001] along [1-100], in 81.3 Å² and 130 atoms; the film is strained by −1.5% and −3.5% in the plane and +1.8% along its normal", "values": {"work_of_separation_J_per_m2": 3.46, "shortest_distance_across_A": 2.6, "contact_potential_eV": 0.36}, "standard_errors": {"work_of_separation_J_per_m2": 0.06, "contact_potential_eV": 0.01, "shortest_distance_across_A": 0.06}, "definitions": {"work_of_separation_J_per_m2": "The energy to part the interface into two relaxed slabs, with the film still strained.", "shortest_distance_across_A": "The shortest distance between an atom of the substrate and one of the film.", "contact_potential_eV": "The film's work function less the substrate's, on the bare faces that join.", "standard_errors": "Rough allowances for tied endings, a field in a slab, charge in r²SCAN's bands or a semimetal's gap on the k-mesh. They aren't statistical, and leave out the method's own error."}, "search": ["the learned potential PET-MAD, with D3's dispersion, relaxed 32 placings of 4 pairs of endings, and has a work of separation of 3.55 J/m² for this one", "AuSn ends, before relaxing and in one cell of its face, in Sn, Au at 1.4 Å, Sn at 2.8 Å", "NbIr₃ ends, before relaxing and in one cell of its face, in Ir₂, NbIr at 1.4 Å, Ir₂ at 2.7 Å"], "other_endings": ["in the same DFT with AuSn ending in Au, Sn at 1.4 Å, Au at 2.8 Å, which ranks 0.07 J/m² behind: contact potential +0.38 eV and work of separation 3.34 J/m², with a bare work function of 4.31 eV for AuSn and Ir–Au nearest across (its joined cell's furthest atom, of Au, moved 1.04 Å; less sure, for a rearranged bare slab)", "in the same DFT with AuSn ending in Au, Sn at 1.4 Å, Au at 2.8 Å and NbIr₃ ending in NbIr, Ir₂ at 1.4 Å, NbIr at 2.7 Å, which ranks 0.43 J/m² behind: contact potential −0.39 eV and work of separation 2.96 J/m², with a bare work function of 4.31 eV for AuSn, a bare work function of 3.93 eV for NbIr₃ and Ir–Au nearest across (its joined cell's furthest atom, of Au, moved 1.04 Å; less sure, for a rearranged bare slab)", "another pair of endings ties with the first, in this ranking or in the potential's alone, so its values could have come first"], "bonding": "shortest distance across 2.60 Å (Ir–Sn, the film's atom first); contacts within 1.17 times their covalent radii and 0.7 Å of both atoms' shortest: Ir–Sn 23.4 per nm² at 2.60–3.17 Å, Ir–Au 7.4 per nm² at 2.92–3.10 Å, Nb–Sn 3.7 per nm² at 2.99–3.25 Å", "structure": {"cell_A": [[0.0, 7.507, 0.0], [-10.836, -3.754, 0.0], [0.0, 0.0, 40.32]], "symbols": "Au Sn Au Sn Au Sn Au Sn Au Sn Au Sn Au Sn Au Sn Au Sn Au Sn Au Sn Au Sn Au Sn Au Sn Au Sn Au Sn Au Sn Au Sn Au Sn Au Sn Au Sn Au Sn Au Sn Au Sn Au Sn Nb Ir Ir Ir Nb Ir Ir Ir Nb Ir Ir Ir Nb Ir Ir Ir Nb Ir Ir Ir Nb Ir Ir Ir Nb Ir Ir Ir Nb Ir Ir Ir Nb Ir Ir Ir Nb Ir Ir Ir Nb Ir Ir Ir Nb Ir Ir Ir Nb Ir Ir Ir Nb Ir Ir Ir Nb Ir Ir Ir Nb Ir Ir Ir Nb Ir Ir Ir Nb Ir Ir Ir Nb Ir Ir Ir Nb Ir Ir Ir", "substrate_atoms": 50, "positions_from_the_learned_potential_A": [[-8.67, -0.01, 6.94], [-6.51, 1.24, 8.11], [-8.67, 0.0, 9.75], [-8.67, 2.5, 11.11], [-8.67, 0.0, 12.55], [-6.5, 1.25, 13.94], [-8.65, -0.0, 15.38], [-8.65, 2.49, 16.75], [-8.66, 0.07, 18.26], [-6.45, 1.34, 19.46], [-4.34, -0.01, 6.94], [-2.17, 1.24, 8.11], [-4.33, 0.0, 9.75], [-4.33, 2.5, 11.11], [-4.33, 0.0, 12.55], [-2.17, 1.25, 13.94], [-4.37, -0.0, 15.32], [-4.36, 2.52, 16.68], [-4.44, 0.05, 18.1], [-2.27, 1.34, 19.21], [-6.51, 3.74, 6.94], [-4.34, 5.0, 8.11], [-6.5, 3.76, 9.75], [-6.5, -1.25, 11.11], [-6.5, 3.75, 12.55], [-4.33, 5.0, 13.94], [-6.53, 3.74, 15.4], [-6.54, -1.29, 16.73], [-6.44, 3.83, 18.33], [-4.04, 5.12, 19.34], [-0.01, 7.5, 6.94], [-8.67, -2.51, 8.11], [-10.83, -3.75, 9.75], [-10.83, -1.25, 11.11], [0.0, 0.0, 12.55], [-8.67, -2.5, 13.94], [-10.8, 3.74, 15.32], [-10.8, -1.24, 16.64], [-0.06, 0.08, 18.11], [-8.81, -2.44, 19.35], [-2.17, 3.74, 6.94], [-0.0, 5.0, 8.11], [-2.16, 3.76, 9.75], [-2.16, 6.26, 11.11], [-2.17, 3.75, 12.55], [0.0, 5.0, 13.94], [-2.18, 3.74, 15.29], [-2.18, 6.29, 16.59], [-2.09, 3.83, 18.02], [-0.12, 5.11, 19.34], [-9.0, -2.34, 33.38], [-0.87, 1.41, 33.35], [-7.66, 3.29, 32.14], [-10.34, 3.29, 32.14], [-0.87, 1.41, 30.69], [-9.0, -2.34, 30.72], [-10.35, 3.29, 29.29], [-7.65, 3.29, 29.29], [-9.0, -2.34, 27.9], [-0.87, 1.42, 27.9], [-7.65, 3.29, 26.5], [-10.36, 3.29, 26.5], [-0.88, 1.42, 25.08], [-9.0, -2.34, 25.12], [-10.36, 3.29, 23.72], [-7.64, 3.28, 23.73], [-8.99, -2.36, 22.39], [-0.9, 1.43, 22.37], [-7.61, 3.34, 20.98], [-10.38, 3.39, 20.94], [-3.58, 5.17, 33.38], [-6.29, 5.17, 33.35], [-2.24, 3.29, 32.14], [-4.93, 3.29, 32.14], [-6.29, 5.17, 30.69], [-3.58, 5.17, 30.72], [-4.93, 3.29, 29.29], [-2.23, 3.29, 29.29], [-3.58, 5.17, 27.9], [-6.29, 5.17, 27.9], [-2.23, 3.29, 26.5], [-4.94, 3.29, 26.5], [-6.29, 5.17, 25.06], [-3.59, 5.17, 25.12], [-4.94, 3.27, 23.73], [-2.23, 3.3, 23.71], [-3.6, 5.16, 22.34], [-6.28, 5.19, 22.36], [-2.2, 3.38, 20.89], [-4.97, 3.3, 20.99], [-9.0, 1.41, 33.38], [-0.87, 5.17, 33.35], [-7.66, -0.46, 32.14], [-10.34, -0.46, 32.14], [-0.87, 5.17, 30.69], [-9.0, 1.42, 30.72], [-10.35, -0.46, 29.29], [-7.65, -0.46, 29.29], [-9.0, 1.42, 27.9], [-0.87, 5.17, 27.9], [-7.65, -0.46, 26.5], [-10.36, -0.46, 26.5], [-0.87, 5.17, 25.09], [-9.0, 1.42, 25.1], [-10.36, -0.46, 23.74], [-7.65, -0.45, 23.73], [-9.02, 1.43, 22.16], [-0.85, 5.16, 22.37], [-7.66, -0.5, 20.97], [-10.33, -0.55, 21.0], [-3.58, 1.41, 33.38], [-6.29, 1.41, 33.35], [-2.24, -0.46, 32.14], [-4.93, -0.46, 32.14], [-6.29, 1.41, 30.69], [-3.58, 1.42, 30.72], [-4.93, -0.46, 29.29], [-2.23, -0.46, 29.29], [-3.58, 1.42, 27.9], [-6.29, 1.42, 27.9], [-2.23, -0.46, 26.5], [-4.94, -0.46, 26.5], [-6.29, 1.41, 25.11], [-3.58, 1.42, 25.1], [-4.93, -0.45, 23.72], [-2.22, -0.47, 23.74], [-3.56, 1.43, 22.2], [-6.3, 1.4, 22.38], [-2.23, -0.54, 21.01], [-4.93, -0.44, 20.94]], "relaxed_positions_A": [[-8.67, -0.01, 6.94], [-6.51, 1.24, 8.11], [-8.67, 0.0, 9.75], [-8.67, 2.5, 11.11], [-8.67, 0.0, 12.55], [-6.5, 1.25, 13.94], [-8.66, -0.04, 15.38], [-8.66, 2.47, 16.76], [-8.62, 0.1, 18.25], [-6.44, 1.39, 19.5], [-4.34, -0.01, 6.94], [-2.17, 1.24, 8.11], [-4.33, 0.0, 9.75], [-4.33, 2.5, 11.11], [-4.33, 0.0, 12.55], [-2.17, 1.25, 13.94], [-4.37, -0.04, 15.33], [-4.36, 2.51, 16.68], [-4.46, 0.08, 18.1], [-2.32, 1.37, 19.23], [-6.51, 3.74, 6.94], [-4.34, 5.0, 8.11], [-6.5, 3.76, 9.75], [-6.5, -1.25, 11.11], [-6.5, 3.75, 12.55], [-4.33, 5.0, 13.94], [-6.55, 3.72, 15.43], [-6.54, -1.29, 16.73], [-6.41, 3.89, 18.33], [-4.0, 5.17, 19.38], [-0.01, 7.5, 6.94], [-8.67, -2.51, 8.11], [-10.83, -3.75, 9.75], [-10.83, -1.25, 11.11], [0.0, 0.0, 12.55], [-8.67, -2.5, 13.94], [-10.79, 3.71, 15.36], [-10.81, -1.25, 16.65], [-0.06, 0.12, 18.15], [-8.81, -2.4, 19.41], [-2.17, 3.74, 6.94], [-0.0, 5.0, 8.11], [-2.16, 3.76, 9.75], [-2.16, 6.26, 11.11], [-2.17, 3.75, 12.55], [0.0, 5.0, 13.94], [-2.2, 3.7, 15.31], [-2.18, 6.27, 16.6], [-2.06, 3.86, 18.05], [-0.07, 5.14, 19.35], [-8.98, -2.3, 33.43], [-0.85, 1.45, 33.4], [-7.64, 3.33, 32.19], [-10.32, 3.33, 32.18], [-0.85, 1.45, 30.74], [-8.98, -2.3, 30.77], [-10.33, 3.33, 29.34], [-7.63, 3.33, 29.34], [-8.98, -2.3, 27.95], [-0.85, 1.45, 27.95], [-7.63, 3.33, 26.55], [-10.33, 3.33, 26.55], [-0.85, 1.45, 25.11], [-8.98, -2.31, 25.17], [-10.33, 3.33, 23.77], [-7.63, 3.32, 23.78], [-8.97, -2.32, 22.4], [-0.88, 1.46, 22.4], [-7.59, 3.36, 21.02], [-10.36, 3.4, 20.98], [-3.56, 5.2, 33.43], [-6.27, 5.2, 33.4], [-2.22, 3.33, 32.19], [-4.91, 3.33, 32.18], [-6.27, 5.21, 30.74], [-3.56, 5.21, 30.77], [-4.91, 3.33, 29.34], [-2.21, 3.33, 29.34], [-3.56, 5.21, 27.95], [-6.27, 5.21, 27.95], [-2.21, 3.33, 26.55], [-4.92, 3.33, 26.55], [-6.27, 5.21, 25.09], [-3.57, 5.2, 25.16], [-4.91, 3.32, 23.78], [-2.21, 3.33, 23.76], [-3.57, 5.2, 22.35], [-6.25, 5.23, 22.38], [-2.19, 3.4, 20.94], [-4.96, 3.32, 21.01], [-8.98, 1.45, 33.43], [-0.85, 5.2, 33.4], [-7.64, -0.43, 32.19], [-10.32, -0.43, 32.18], [-0.85, 5.21, 30.74], [-8.98, 1.45, 30.77], [-10.33, -0.42, 29.34], [-7.63, -0.42, 29.34], [-8.98, 1.45, 27.95], [-0.85, 5.21, 27.95], [-7.63, -0.42, 26.55], [-10.33, -0.42, 26.55], [-0.86, 5.21, 25.12], [-8.98, 1.45, 25.16], [-10.33, -0.42, 23.79], [-7.63, -0.42, 23.79], [-8.99, 1.47, 22.21], [-0.83, 5.2, 22.41], [-7.65, -0.45, 21.01], [-10.32, -0.49, 21.05], [-3.56, 1.45, 33.43], [-6.27, 1.45, 33.4], [-2.22, -0.43, 32.19], [-4.91, -0.43, 32.18], [-6.27, 1.45, 30.74], [-3.56, 1.45, 30.77], [-4.91, -0.42, 29.34], [-2.21, -0.42, 29.34], [-3.56, 1.45, 27.95], [-6.27, 1.45, 27.95], [-2.21, -0.42, 26.55], [-4.92, -0.42, 26.55], [-6.27, 1.45, 25.13], [-3.56, 1.46, 25.16], [-4.91, -0.41, 23.77], [-2.21, -0.42, 23.79], [-3.55, 1.47, 22.24], [-6.28, 1.44, 22.43], [-2.18, -0.48, 21.05], [-4.91, -0.38, 20.96]], "largest_force_eV_per_A": 0.02}, "run_times": ["structure search with the learned potential PET-MAD and D3 (130 atoms): 378 s on 16 vCPUs (AMD EPYC).", "r²SCAN+rVV10 relaxation of a slab in our DFT code, 7 runs (50 to 130 atoms): 38 to 852 s each on 16 vCPUs (AMD EPYC, Intel Xeon).", "r²SCAN+rVV10 single point of a slab in our DFT code, 3 runs (130 atoms): 303 to 420 s each on 60 vCPUs (Intel Xeon).", "r²SCAN+rVV10 single point of a slab in our DFT code, 4 runs (50 to 80 atoms): 100 to 189 s each on 16 vCPUs (AMD EPYC)."]}